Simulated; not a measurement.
{"material": "amorphous Ti₀.₇Nb₀.₃O₁.₈₄N₀.₂ on GaN", "family": "amorphous insulators on GaN and silicon carbide", "design": {"channel": "GaN", "host": "Ti", "guest": "Nb", "share": 0.3, "nitrogen": 0.1}, "what": "one cell of amorphous Ti₀.₇Nb₀.₃O₁.₈₄N₀.₂", "formula": "Nb10Ti23N6O62", "method": "Quenched from the melt with the learned potential PET-MAD, which also gave the vibrations, and relaxed with its cell in r²SCAN (our DFT code). The gap with vibrations is from one snapshot, so its difference from the gap at rest is noisy. A gap is at Γ. It passes over one filled level for every 20 anions, and up to as many empty ones that are spread over fewer than ten atoms. The optical permittivity is from r²SCAN in VASP.", "check_against_measurements": {"summary": "Barriers for holes were compared with 18 photoemission values from three groups, mostly of simple oxides on GaN. A change of insulator within one group's values was 0.63 eV off, against 1.03 eV for predicting no change, but among the metal oxides alone it was hardly better than predicting no change. Barriers for electrons failed the same check (1.6 eV off, no better than no change), and oxynitrides, the interface's own dipole and the other properties are unchecked.", "properties": {"barrier for holes": {"bar": "missed, with an error in a change of 0.63 eV, where 0.5 was allowed and predicting no change gives 1.03", "least_change_taken_as_resolved": "0.65 eV"}}, "failed": {"barrier for electrons": "an error in a change of 1.63 eV, against a bar of 0.50 and 1.60 for predicting no change"}}, "known_limit": "Against 12 measured cases on GaN and SiC, ten of this method's conduction edges were within about 0.8 eV, as often high as low. MgO's was about 3 eV too low, and that of an oxide of Al and Ti 1.5 eV too high. So a change in the barrier for electrons between insulators was no better than predicting none.", "caveats": ["By our own rule, a cell is partly crystallised if its cations' strongest Bragg peak is over half a perfect crystal's. Glassy ones have 0.15 to 0.4 of it, and some lie between.", "The hybrid's gaps of these glasses can miss those of real films by about 2 eV either way. Silica's is 9.9 eV against a measured 8.9 (Afanas'ev and Stesmans, 2000), and MgO's barriers on GaN are 2.3 eV for holes and 0.1 for electrons, against a measured 1.2 and 2.8 (Supardan and colleagues, 2019)."], "quench_ps": 13.8, "partly_crystallised": false, "density_g_cm3": 3.481, "optical_permittivity_zz": 4.606, "gap_ev": {"r2scan": 2.99, "hse06": 4.038, "dielectric_dependent_pbe0": 4.508, "dielectric_dependent_pbe0_with_vibrations": 4.341}, "cations": {"Nb": {"anions_around": 5.3, "median_bond_angstrom": 1.939}, "Ti": {"anions_around": 5.043, "median_bond_angstrom": 1.889}}, "largest_force_left_ev_angstrom": 0.054, "structure_from_learned_potential": {"lattice_angstrom": [[11.405, 0.0, 0.0], [0.0, 11.405, 0.0], [0.0, 0.0, 11.405]], "sites_fractional": [["Nb", 0.8051, 0.355, 0.6897], ["Nb", 0.0408, 0.0991, 0.9674], ["O", 0.0871, 0.9073, 0.6305], ["O", 0.0464, 0.6847, 0.7153], ["Ti", 0.42, 0.3933, 0.2332], ["O", 0.1182, 0.3673, 0.3901], ["O", 0.2975, 0.5161, 0.2337], ["Ti", 0.2367, 0.7533, 0.9895], ["O", 0.267, 0.3875, 0.8603], ["O", 0.771, 0.0638, 0.4365], ["Nb", 0.5497, 0.4406, 0.9722], ["N", 0.7772, 0.9134, 0.0498], ["O", 0.1273, 0.0765, 0.1014], ["Ti", 0.8893, 0.663, 0.7474], ["Ti", 0.3375, 0.4694, 0.7332], ["Ti", 0.6413, 0.976, 0.4488], ["O", 0.0412, 0.4863, 0.8798], ["O", 0.3288, 0.013, 0.2563], ["O", 0.8607, 0.438, 0.0145], ["O", 0.0317, 0.1269, 0.464], ["Nb", 0.0871, 0.0735, 0.6161], ["O", 0.1034, 0.2452, 0.6582], ["O", 0.2472, 0.0689, 0.5564], ["O", 0.4831, 0.4604, 0.8286], ["O", 0.3528, 0.1604, 0.9749], ["O", 0.6487, 0.3464, 0.4164], ["O", 0.235, 0.3242, 0.16], ["N", 0.1665, 0.4489, 0.6607], ["Nb", 0.8915, 0.8149, 0.9902], ["O", 0.4105, 0.7516, 0.3989], ["Ti", 0.6425, 0.9173, 0.1316], ["Ti", 0.3754, 0.7234, 0.5638], ["N", 0.1222, 0.2447, 0.9376], ["Ti", 0.8066, 0.3007, 0.0408], ["Ti", 0.3959, 0.0292, 0.5746], ["O", 0.8962, 0.1636, 0.0069], ["O", 0.6173, 0.9943, 0.2804], ["O", 0.7809, 0.3097, 0.2007], ["N", 0.949, 0.7157, 0.1223], ["Ti", 0.2054, 0.9518, 0.1799], ["Ti", 0.1482, 0.6059, 0.6161], ["O", 0.0279, 0.9127, 0.9711], ["O", 0.2965, 0.9243, 0.0252], ["O", 0.4814, 0.0515, 0.4363], ["Ti", 0.1478, 0.4431, 0.247], ["O", 0.0185, 0.5398, 0.5228], ["O", 0.5021, 0.624, 0.5719], ["O", 0.8249, 0.6816, 0.5994], ["O", 0.1242, 0.6107, 0.3025], ["O", 0.9434, 0.7461, 0.3893], ["Ti", 0.5888, 0.1069, 0.7236], ["O", 0.3036, 0.6264, 0.6942], ["Ti", 0.5632, 0.7164, 0.3374], ["Ti", 0.2902, 0.6717, 0.2958], ["O", 0.1277, 0.6446, 0.9981], ["O", 0.9251, 0.3002, 0.7981], ["Ti", 0.8889, 0.6219, 0.4659], ["O", 0.4486, 0.2349, 0.2534], ["O", 0.6593, 0.3169, 0.9698], ["Ti", 0.0628, 0.3696, 0.5368], ["O", 0.6123, 0.9993, 0.6126], ["O", 0.6049, 0.5935, 0.0016], ["O", 0.2343, 0.6743, 0.4882], ["O", 0.8676, 0.6536, 0.9221], ["O", 0.0357, 0.4666, 0.1432], ["O", 0.5301, 0.0247, 0.8533], ["O", 0.4116, 0.3918, 0.0462], ["Nb", 0.0423, 0.7535, 0.2517], ["Ti", 0.4699, 0.0841, 0.2716], ["Ti", 0.2706, 0.2959, 0.0047], ["O", 0.5273, 0.8594, 0.0225], ["O", 0.6611, 0.4364, 0.6203], ["O", 0.2008, 0.8148, 0.8429], ["O", 0.4355, 0.4284, 0.3841], ["O", 0.5292, 0.0612, 0.1061], ["N", 0.2215, 0.7776, 0.1868], ["O", 0.8408, 0.5075, 0.7434], ["O", 0.3883, 0.8727, 0.6155], ["O", 0.0803, 0.0446, 0.8017], ["O", 0.6435, 0.8189, 0.4333], ["Ti", 0.5091, 0.7036, 0.0685], ["Nb", 0.5398, 0.47, 0.5197], ["Nb", 0.7064, 0.4252, 0.2949], ["Ti", 0.066, 0.8712, 0.7859], ["O", 0.4441, 0.6696, 0.2117], ["O", 0.9117, 0.0848, 0.6398], ["O", 0.6978, 0.2248, 0.7204], ["O", 0.5748, 0.4415, 0.185], ["N", 0.8933, 0.3236, 0.5505], ["O", 0.6354, 0.7659, 0.1952], ["Ti", 0.8812, 0.1536, 0.507], ["Nb", 0.0883, 0.3512, 0.808], ["O", 0.831, 0.5221, 0.3507], ["Nb", 0.4321, 0.0166, 0.9826], ["O", 0.9027, 0.8287, 0.8066], ["Ti", 0.9825, 0.5596, 0.0176], ["O", 0.3769, 0.6792, 0.9823], ["O", 0.4143, 0.4054, 0.6126], ["O", 0.6143, 0.5728, 0.3802], ["O", 0.4453, 0.1467, 0.6729], ["O", 0.0688, 0.9188, 0.262]]}, "structure_after_r2scan": {"lattice_angstrom": [[11.562, 0.064, 0.119], [0.064, 11.266, -0.043], [0.119, -0.043, 11.376]], "sites_fractional": [["Nb", 0.8093, 0.3514, 0.6888], ["Nb", 0.0438, 0.0986, 0.9655], ["O", 0.0963, 0.9001, 0.6278], ["O", 0.0487, 0.6824, 0.7167], ["Ti", 0.4328, 0.4113, 0.2405], ["O", 0.1135, 0.3585, 0.384], ["O", 0.2901, 0.5039, 0.2374], ["Ti", 0.236, 0.7449, 0.9977], ["O", 0.2649, 0.399, 0.8619], ["O", 0.7722, 0.0622, 0.4377], ["Nb", 0.5475, 0.4375, 0.9747], ["N", 0.765, 0.9138, 0.0469], ["O", 0.1283, 0.076, 0.0983], ["Ti", 0.892, 0.6631, 0.7463], ["Ti", 0.3389, 0.4729, 0.7339], ["Ti", 0.6382, 0.9842, 0.4448], ["O", 0.0397, 0.4851, 0.8816], ["O", 0.3265, 0.0187, 0.2567], ["O", 0.856, 0.4379, 0.0144], ["O", 0.0376, 0.1113, 0.459], ["Nb", 0.0919, 0.0669, 0.6128], ["O", 0.1027, 0.2442, 0.6501], ["O", 0.2526, 0.0739, 0.5604], ["O", 0.4814, 0.4604, 0.8332], ["O", 0.3533, 0.1594, 0.9725], ["O", 0.6474, 0.3443, 0.4181], ["O", 0.2043, 0.3245, 0.1391], ["N", 0.1734, 0.4471, 0.6574], ["Nb", 0.8852, 0.8176, 0.9894], ["O", 0.4056, 0.7576, 0.394], ["Ti", 0.6328, 0.9207, 0.1327], ["Ti", 0.3757, 0.7271, 0.5602], ["N", 0.1312, 0.2372, 0.9204], ["Ti", 0.8036, 0.2991, 0.0402], ["Ti", 0.4005, 0.0361, 0.5785], ["O", 0.9016, 0.1677, 0.0058], ["O", 0.6134, 0.0078, 0.2789], ["O", 0.7837, 0.3033, 0.2017], ["N", 0.9444, 0.7213, 0.1206], ["Ti", 0.2084, 0.9533, 0.1792], ["Ti", 0.1519, 0.6041, 0.6144], ["O", 0.0175, 0.9172, 0.9684], ["O", 0.2935, 0.9231, 0.0243], ["O", 0.4788, 0.0625, 0.4365], ["Ti", 0.1377, 0.4386, 0.2419], ["O", 0.0234, 0.5393, 0.5221], ["O", 0.5075, 0.6367, 0.565], ["O", 0.8306, 0.6846, 0.5985], ["O", 0.1238, 0.6105, 0.3025], ["O", 0.9438, 0.7464, 0.3843], ["Ti", 0.587, 0.1098, 0.7266], ["O", 0.3044, 0.6296, 0.6922], ["Ti", 0.5593, 0.7141, 0.3441], ["Ti", 0.2874, 0.6646, 0.2986], ["O", 0.1305, 0.635, 0.011], ["O", 0.9303, 0.2986, 0.7927], ["Ti", 0.8947, 0.6211, 0.4655], ["O", 0.4359, 0.2479, 0.2589], ["O", 0.6585, 0.3132, 0.968], ["Ti", 0.0629, 0.3674, 0.5325], ["O", 0.602, 0.0039, 0.6104], ["O", 0.6016, 0.5926, 0.0054], ["O", 0.2384, 0.6689, 0.4847], ["O", 0.8679, 0.6542, 0.9219], ["O", 0.0175, 0.4738, 0.1529], ["O", 0.5344, 0.0221, 0.8559], ["O", 0.4121, 0.3903, 0.0535], ["Nb", 0.0427, 0.7528, 0.2469], ["Ti", 0.4632, 0.0945, 0.2719], ["Ti", 0.2692, 0.2993, 0.9975], ["O", 0.5189, 0.8579, 0.0289], ["O", 0.671, 0.4433, 0.6201], ["O", 0.1936, 0.8079, 0.852], ["O", 0.4416, 0.4487, 0.3908], ["O", 0.5211, 0.0665, 0.106], ["N", 0.2275, 0.7755, 0.1882], ["O", 0.8482, 0.5058, 0.7401], ["O", 0.388, 0.8766, 0.6152], ["O", 0.0835, 0.0397, 0.7974], ["O", 0.6375, 0.8256, 0.4306], ["Ti", 0.5039, 0.6987, 0.0774], ["Nb", 0.5496, 0.4749, 0.5236], ["Nb", 0.7138, 0.4223, 0.2987], ["Ti", 0.0669, 0.8668, 0.7867], ["O", 0.4477, 0.6408, 0.2194], ["O", 0.9169, 0.0809, 0.639], ["O", 0.6993, 0.2248, 0.719], ["O", 0.5867, 0.4386, 0.187], ["N", 0.8978, 0.3182, 0.5473], ["O", 0.6209, 0.7693, 0.2003], ["Ti", 0.8892, 0.145, 0.5036], ["Nb", 0.0899, 0.3502, 0.8019], ["O", 0.8394, 0.513, 0.3578], ["Nb", 0.43, 0.0141, 0.982], ["O", 0.9035, 0.8294, 0.805], ["Ti", 0.9785, 0.5579, 0.0185], ["O", 0.376, 0.6723, 0.9893], ["O", 0.4266, 0.4095, 0.6164], ["O", 0.6284, 0.574, 0.3816], ["O", 0.4442, 0.1526, 0.6833], ["O", 0.0697, 0.9181, 0.2576]]}, "run_times": ["r²SCAN and HSE06 on the channel's crystal in our DFT code (4 atoms): 11 s on 16 vCPUs (Intel Xeon).", "melt, quench and vibrations of the glass with PET-MAD, 6 runs (101 atoms): 1,855 to 2,249 s each on 4 vCPUs (AMD EPYC).", "r²SCAN relaxation of the glass in our DFT code, 6 runs (101 atoms): 320 to 1,122 s each on 16 vCPUs (Intel Xeon).", "levels of the glass in our DFT code, once with HSE06 and twice with dielectric-dependent PBE0, 6 runs (101 atoms): 328 to 439 s each on 16 vCPUs (Intel Xeon).", "melt and quench of the insulator on the channel with PET-MAD, 10 runs (289 atoms): 892 to 1,860 s each on 16 vCPUs (AMD EPYC, Intel Xeon).", "r²SCAN relaxation of the stack in our DFT code, 10 runs (379 atoms): 463 to 1,381 s each on 16 vCPUs (Intel Xeon)."]}